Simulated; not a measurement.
{"formula": "Tl4CaPu3O12", "space_group": "Im-3m", "property": "refractive index and optical absorption", "method": {"name": "r²SCAN by independent particles, moved to HSE06's gap, without excitons, local fields, phonons or spin–orbit coupling", "program": "dft", "known_error": "In our test on PbTe, whose gap spin–orbit coupling nearly closes, this method falsely made it a solar cell of 28% efficiency."}, "notes": ["Spin–orbit coupling, which is left out, splits a partly filled f shell, and may change the gap and this spectrum markedly.", "The onsets share the error of HSE06's gap. We have no test on such magnets, and in our tests on four magnetic dioxides of actinides HSE06 missed the measured gap by 0.3 eV on average.", "Coordinates of k are in the reciprocal axes of the conventional cell.", "The remaining notes are on the crystal's structure and ground state.", "A partly filled 5f shell has several states in r²SCAN, and a calculation can end in one that is up to 0.1 eV per atom above the lowest, with another gap and another ranking of the magnetic orders.", "r²SCAN puts the filled 5f levels of plutonium too high and the empty ones too low, so the real gap may be much wider than r²SCAN's, as it was by 1.5 to 2 eV in our tests of three dioxides.", "The ground state's two gaps alone don't show whether spin–orbit coupling has inverted the bands.", "With spin–orbit coupling a gap in r²SCAN is usually too narrow, unless the bands are inverted, so it needn't be nearer the real one than the gap without.", "r²SCAN can choose the wrong magnetic order, or give one to a crystal that really has none."], "caution": "Some of these results are doubtful; see the notes after them.", "values": {"refractive_index_at_long_wavelengths": 2.52, "electronic_permittivity": 6.38, "refractive_index_at_589_nm": 3.61, "abbe_number": null, "onset_of_direct_absorption_at_1_per_μm_eV": 2.08, "onset_above_band_gap_eV": 0.11, "onset_of_direct_absorption_at_10_per_μm_eV": 2.11, "direct_absorption_at_589_nm_per_μm": 8.7, "efficiency_of_an_ideal_solar_cell_0.5_μm_thick_by_direct_absorption_percent": 19.7}, "structure": {"cell": {"a": 8.597}, "sites": [["Tl", "8c", 0.25, 0.25, 0.25], ["Ca", "2a", 0, 0, 0], ["Pu", "6b", 0, 0.5, 0.5], ["O", "12d", 0.25, 0, 0.5], ["O", "12e", 0.2772, 0, 0]], "relaxed_in": "r²SCAN", "starting_structure": "a calculated one from the Alexandria database"}, "ground_state": {"method": "r²SCAN", "program": "dft", "energy_above_hull_meV_per_atom": 69, "magnetic_order": "ferromagnetic"}, "notes_on_the_results": {"notes": ["Spin–orbit coupling takes much of r²SCAN's gap, so this spectrum, which lacks it, may be far from the real one.", "Every transition is moved up by 1.50 eV, which makes the least direct gap 2.08 eV, as in HSE06. The band gap in HSE06 is 1.97 eV, and without phonons nothing is absorbed between the two. The calculated cell is nearly 4 copies of a smaller one, whose bands it folds together, so the least direct gap here may be an indirect gap of that smaller cell.", "The transition across r²SCAN's least direct gap, at a point near k = (0.51, 0.49, 0.28) in this cell's folded zone, is weak: its Kane energy 2|p|²/m is 0.07 eV, as a mean over polarisations. The first transition at that point whose mean Kane energy is 1 eV or more lies 2.96 eV higher. But absorption is strong just above that gap, so the transition across the least direct gap doesn't describe the edge.", "Up to 9 eV, the mean ε₂, smoothed by 0.1 eV, has peaks of 6.8 at 2.3 eV, 2.2 at 3.8 eV and 7.7 at 8.7 eV.", "Light of 589 nm lies above the direct gap, so the index there is the real part of a complex one, which we haven't tested and which can change fast with the wavelength. The index doesn't rise from 656 nm to 486, where it is 2.96 and 2.37, so it has no Abbe number.", "Sunlight (AM1.5G) offers 15.3 mA/cm² above the band gap of 1.97 eV, of which a film 500 nm thick on a mirror, with no reflection at its front, absorbs 12.9 by direct transitions. With only the radiative loss of a perfect absorber with that gap, a film's efficiency would be 19.7%. That is as uncertain as the absorption near the edge.", "The shift exceeds the gap that it corrects, so the strength of the absorption near the edge is uncertain. Where that absorption is strong, the index is uncertain too, even at long wavelengths. In a magnet one shift for all transitions is crude, and those within an ion's own shell, which colour many such crystals, are missing. With Tl and Pu, spin–orbit coupling could lower the edge by anything from almost nothing to about 1.2 eV, and no value from this spectrum is corrected for that. If p, d or f levels of Tl and Pu form a band edge, spin–orbit coupling mixes them, which can brighten a weak or forbidden transition, though not one that parity forbids. r²SCAN misplaces the f levels of Pu, so the transitions from or to them are unreliable.", "The remaining notes are on the crystal's structure and ground state.", "The ground state's moments on plutonium are the spins alone, without the orbital moments that spin–orbit coupling brings. The real moments on plutonium, and their order, may be quite different, or they may vanish."]}, "run_times": {"this_property": ["HSE06 single point with band energies, 2 runs (20 atoms, 3×3×3 k-mesh, bands at 4 k-points, spin-polarised): 2.3 to 2.8 min each on 16 vCPUs (Intel Xeon).", "PBEsol+U single point, 2 runs (20 atoms, 2×2×2 k-mesh, spin-polarised): 6 to 9 s each on 4 vCPUs (AMD EPYC).", "PBEsol+U search for the lowest filling of the orbitals (20 atoms, 2×2×2 k-mesh, spin-polarised, light settings): 2.9 min on 4 vCPUs (Intel Xeon).", "r²SCAN single point with independent-particle optics, 2 runs (20 atoms, 256 k-points, spin-polarised): 38 s (1 k-point for the optics, 68 empty bands) and 3.6 min (107 empty bands, k·p interpolation between the k-points) on 16 vCPUs.", "Together these used 2.7 vCPU-hours."]}}